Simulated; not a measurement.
{"formula": "La2In3Ge2", "space_group": "C2/m", "property": "Bader charges", "method": {"name": "r²SCAN, with Bader's analysis of the density", "program": "our DFT code", "known_error": "In our tests on over 100 crystals, our DFT code's and VASP's mean charges of an element differed by 0.01 e in the median, and by about 0.3 e at most, in perchlorates, where our DFT code's match a calculation with all the electrons."}, "notes": ["A Bader charge is not an oxidation state: in a salt it's usually smaller, and in an alloy it also counts how the atoms share the space.", "Our own script averages the atoms' charges, and gives any maximum of the density on a bond between two like atoms of a non-metal or metalloid to those atoms.", "Electrons between the atoms, as in an electride, count as an atom's unless the density has a maximum there."], "values": {"mean_charges_e": {"La": 1.35, "In": -0.24, "Ge": -0.99}, "mean_basin_volumes_Å3": {"La": 24.0, "In": 26.7, "Ge": 25.6}}, "structure": {"cell": {"a": 11.193, "b": 4.484, "c": 7.28, "beta": 100.78}, "sites": [["La", "4i", 0.3795, 0, 0.6747], ["In", "2a", 0, 0, 0], ["In", "4i", 0.3059, 0, 0.1387], ["Ge", "4i", 0.0935, 0, 0.6222]], "relaxed_in": "r²SCAN", "starting_structure": "a calculated one from the Alexandria database"}, "ground_state": {"method": "r²SCAN", "program": "our DFT code", "energy_above_hull_meV_per_atom": 20, "magnetic_order": "none"}, "run_times": {"this_property": ["Our DFT code, r²SCAN single point with Bader charges (7 atoms, 576 k-points): 14 s on 16 vCPUs (AMD EPYC)."]}}